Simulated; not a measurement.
{"series": "A free film of body-centred tetragonal (P4₂/mnm) AlN with (100) faces, 6 layers of cations thick, in a 2×1 cell, at its crystal's own lattice, with both faces ended alike", "what_changes": "the ending", "about": "These values are gathered from the members' own records, and the series may have further members that aren't given here. A pair of members is compared in the methods that have both. The methods disagree on it if two put it in opposite orders, each by more than any stated margin, and it's otherwise too close to tell if one is within that margin. Signs are counted likewise. A percentage is null where the mean size is within the margin. Agreement between methods doesn't show that they're right.", "quantities": [{"quantity": "the mean surface energy of its two faces, against free H2O at 0 K, in J/m²", "methods_and_checks": ["Single points, in VASP unless another code is named, on r²SCAN+rVV10 structures that the learned potential PET-MAD searched, at 0 K with static nuclei. One-shot HSE06 is HSE06's energy and levels on r²SCAN+rVV10's orbitals, without self-consistency. r²SCAN+rVV10's adsorption energies of water, with no vibrations, against 10 heats measured on oxides' powders: 39% off on average (our mark is 25%), and 10 are too large in size; the changes between them are 59% off (mark 50%), and 26 of 33 go the right way. This missed our marks. r²SCAN+rVV10's adsorption energies of water and ammonia, with no vibrations, against 6 from thermal desorption off single faces of TiO2 and MgO: 24% off on average (our mark is 25%), and 5 are too large in size; the changes between them are 40% off (mark 50%), and 6 of 6 go the right way. This met our marks. r²SCAN+rVV10's surface energies with water, against 7 measured on powders: 62% off on average (our mark is 25%), and 0 are too large in size; the changes between them are 92% off (mark 50%), and 13 of 17 go the right way. This missed our marks. A search with twice the effort, from another seed, found a lower form, by over 0.02 J/m², in 3 of 34 films with an ending or moved ions that keep their phase. The largest gain was 0.09 J/m², or 8% of their mean surface energy. The records give the forms so found, but a film with no such start may have missed as much."], "members": [{"member": "2 × (H2O taken up) on each face", "note": "It lies on another cut of the crystal than the one that breaks the fewest bonds, on which it ended higher or left its phase. Its cut leaves part of a rumpled layer on each face, so each of its layers here joins parts of two. Like films may lie on either cut, and a difference between them can be mainly due to that. The bare film that its change counts from lies on another cut of the crystal, so that change includes rearranging the film from one cut to the other.", "r²SCAN+rVV10": -1.077, "r²SCAN": -1.15, "PBEsol": -1.055, "LDA": -1.237, "one-shot HSE06": -0.997}, {"member": "3 × (H2O taken up) on each face", "r²SCAN+rVV10": -1.87, "r²SCAN": -1.877, "PBEsol": -1.72, "LDA": -2.112, "one-shot HSE06": -1.617}], "agreement": {"margin": 0.02, "all methods": {"on_each_member's_sign": {"agree": 2, "disagree": 0}, "on_each_pair's_order": {"agree": 1, "disagree": 0}}, "r²SCAN against r²SCAN+rVV10": {"on_each_member's_sign": {"agree": 2, "disagree": 0}, "on_each_pair's_order": {"agree": 1, "disagree": 0}, "mean_difference": -0.04, "mean_absolute_difference_as_percent_of_the_mean_size": 2.7, "mean_absolute_difference_in_changes_between_members_as_percent_of_their_mean_size": 8.3}, "PBEsol against r²SCAN+rVV10": {"on_each_member's_sign": {"agree": 2, "disagree": 0}, "on_each_pair's_order": {"agree": 1, "disagree": 0}, "mean_difference": 0.086, "mean_absolute_difference_as_percent_of_the_mean_size": 5.8, "mean_absolute_difference_in_changes_between_members_as_percent_of_their_mean_size": 16.1}, "LDA against r²SCAN+rVV10": {"on_each_member's_sign": {"agree": 2, "disagree": 0}, "on_each_pair's_order": {"agree": 1, "disagree": 0}, "mean_difference": -0.201, "mean_absolute_difference_as_percent_of_the_mean_size": 13.6, "mean_absolute_difference_in_changes_between_members_as_percent_of_their_mean_size": 10.3}, "one-shot HSE06 against r²SCAN+rVV10": {"on_each_member's_sign": {"agree": 2, "disagree": 0}, "on_each_pair's_order": {"agree": 1, "disagree": 0}, "mean_difference": 0.167, "mean_absolute_difference_as_percent_of_the_mean_size": 11.3, "mean_absolute_difference_in_changes_between_members_as_percent_of_their_mean_size": 21.8}}}, {"quantity": "the film's energy over the compound's usual crystal, against free H2O at 0 K, in meV per cation", "methods_and_checks": ["Single points, in VASP unless another code is named, on r²SCAN+rVV10 structures that the learned potential PET-MAD searched, at 0 K with static nuclei. One-shot HSE06 is HSE06's energy and levels on r²SCAN+rVV10's orbitals, without self-consistency. r²SCAN+rVV10's adsorption energies of water, with no vibrations, against 10 heats measured on oxides' powders: 39% off on average (our mark is 25%), and 10 are too large in size; the changes between them are 59% off (mark 50%), and 26 of 33 go the right way. This missed our marks. r²SCAN+rVV10's adsorption energies of water and ammonia, with no vibrations, against 6 from thermal desorption off single faces of TiO2 and MgO: 24% off on average (our mark is 25%), and 5 are too large in size; the changes between them are 40% off (mark 50%), and 6 of 6 go the right way. This met our marks. r²SCAN+rVV10's surface energies with water, against 7 measured on powders: 62% off on average (our mark is 25%), and 0 are too large in size; the changes between them are 92% off (mark 50%), and 13 of 17 go the right way. This missed our marks. A search with twice the effort, from another seed, found a lower form, by over 0.02 J/m², in 3 of 34 films with an ending or moved ions that keep their phase. The largest gain was 0.09 J/m², or 8% of their mean surface energy. The records give the forms so found, but a film with no such start may have missed as much."], "members": [{"member": "2 × (H2O taken up) on each face", "note": "It lies on another cut of the crystal than the one that breaks the fewest bonds, on which it ended higher or left its phase. Its cut leaves part of a rumpled layer on each face, so each of its layers here joins parts of two. Like films may lie on either cut, and a difference between them can be mainly due to that. The bare film that its change counts from lies on another cut of the crystal, so that change includes rearranging the film from one cut to the other.", "r²SCAN+rVV10": -111.4, "r²SCAN": -131.7, "PBEsol": -102.4, "LDA": -129.0, "one-shot HSE06": -102.7}, {"member": "3 × (H2O taken up) on each face", "r²SCAN+rVV10": -246.1, "r²SCAN": -255.3, "PBEsol": -215.4, "LDA": -277.7, "one-shot HSE06": -208.0}], "agreement": {"margin": 3.0, "all methods": {"on_each_member's_sign": {"agree": 2, "disagree": 0}, "on_each_pair's_order": {"agree": 1, "disagree": 0}}, "r²SCAN against r²SCAN+rVV10": {"on_each_member's_sign": {"agree": 2, "disagree": 0}, "on_each_pair's_order": {"agree": 1, "disagree": 0}, "mean_difference": -14.8, "mean_absolute_difference_as_percent_of_the_mean_size": 8.3, "mean_absolute_difference_in_changes_between_members_as_percent_of_their_mean_size": 8.2}, "PBEsol against r²SCAN+rVV10": {"on_each_member's_sign": {"agree": 2, "disagree": 0}, "on_each_pair's_order": {"agree": 1, "disagree": 0}, "mean_difference": 19.8, "mean_absolute_difference_as_percent_of_the_mean_size": 11.1, "mean_absolute_difference_in_changes_between_members_as_percent_of_their_mean_size": 16.1}, "LDA against r²SCAN+rVV10": {"on_each_member's_sign": {"agree": 2, "disagree": 0}, "on_each_pair's_order": {"agree": 1, "disagree": 0}, "mean_difference": -24.6, "mean_absolute_difference_as_percent_of_the_mean_size": 13.8, "mean_absolute_difference_in_changes_between_members_as_percent_of_their_mean_size": 10.4}, "one-shot HSE06 against r²SCAN+rVV10": {"on_each_member's_sign": {"agree": 2, "disagree": 0}, "on_each_pair's_order": {"agree": 1, "disagree": 0}, "mean_difference": 23.4, "mean_absolute_difference_as_percent_of_the_mean_size": 13.1, "mean_absolute_difference_in_changes_between_members_as_percent_of_their_mean_size": 21.8}}}, {"quantity": "the film's gap, in eV", "methods_and_checks": ["Single points, in VASP unless another code is named, on r²SCAN+rVV10 structures that the learned potential PET-MAD searched, at 0 K with static nuclei. One-shot HSE06 is HSE06's energy and levels on r²SCAN+rVV10's orbitals, without self-consistency. The crystals' ionisation energies in HSE06, one-shot or self-consistent, against 9 from photoemission on oxides and GaN: 7% off on average (our mark is 10%), and 3 are too large in size; the changes between them are 71% off (mark 50%), and 24 of 27 go the right way. This missed our marks. A search with twice the effort, from another seed, found a lower form, by over 0.02 J/m², in 3 of 34 films with an ending or moved ions that keep their phase. The largest gain was 0.09 J/m², or 8% of their mean surface energy. The records give the forms so found, but a film with no such start may have missed as much. With hydrogen on the faces, the levels depend on which of several nearly tied arrangements is lowest. In 33 of our first 94 watered films with several forms, those within 0.1 eV of each other differed by over 0.5 eV in the vacuum's step, and by up to 1.9 eV, or 30% of an ionisation energy. One-shot gaps are wider than self-consistent ones by 10% in TiO2, 32% in CeO2, and within 5% of them in our other compounds that had both."], "members": [{"member": "2 × (H2O taken up) on each face", "note": "It lies on another cut of the crystal than the one that breaks the fewest bonds, on which it ended higher or left its phase. Its cut leaves part of a rumpled layer on each face, so each of its layers here joins parts of two. Like films may lie on either cut, and a difference between them can be mainly due to that. The bare film that its change counts from lies on another cut of the crystal, so that change includes rearranging the film from one cut to the other.", "r²SCAN+rVV10": 4.51, "one-shot HSE06": 5.18}, {"member": "3 × (H2O taken up) on each face", "r²SCAN+rVV10": 4.18, "one-shot HSE06": 4.97}, {"member": "2 × (HF taken up) on each face", "r²SCAN+rVV10": 4.76, "one-shot HSE06": 5.48}], "agreement": {"margin": 0.05, "one-shot HSE06 against r²SCAN+rVV10": {"on_each_member's_sign": {"agree": 3, "disagree": 0}, "on_each_pair's_order": {"agree": 3, "disagree": 0}, "mean_difference": 0.727, "mean_absolute_difference_as_percent_of_the_mean_size": 16.2, "mean_absolute_difference_in_changes_between_members_as_percent_of_their_mean_size": 20.7}}}, {"quantity": "the crystal's ionisation energy through the film's faces, as their mean, in eV", "methods_and_checks": ["Single points, in VASP unless another code is named, on r²SCAN+rVV10 structures that the learned potential PET-MAD searched, at 0 K with static nuclei. One-shot HSE06 is HSE06's energy and levels on r²SCAN+rVV10's orbitals, without self-consistency. The crystals' ionisation energies in HSE06, one-shot or self-consistent, against 9 from photoemission on oxides and GaN: 7% off on average (our mark is 10%), and 3 are too large in size; the changes between them are 71% off (mark 50%), and 24 of 27 go the right way. This missed our marks. A search with twice the effort, from another seed, found a lower form, by over 0.02 J/m², in 3 of 34 films with an ending or moved ions that keep their phase. The largest gain was 0.09 J/m², or 8% of their mean surface energy. The records give the forms so found, but a film with no such start may have missed as much. With hydrogen on the faces, the levels depend on which of several nearly tied arrangements is lowest. In 33 of our first 94 watered films with several forms, those within 0.1 eV of each other differed by over 0.5 eV in the vacuum's step, and by up to 1.9 eV, or 30% of an ionisation energy. One-shot gaps are wider than self-consistent ones by 10% in TiO2, 32% in CeO2, and within 5% of them in our other compounds that had both."], "members": [{"member": "2 × (H2O taken up) on each face", "note": "It lies on another cut of the crystal than the one that breaks the fewest bonds, on which it ended higher or left its phase. Its cut leaves part of a rumpled layer on each face, so each of its layers here joins parts of two. Like films may lie on either cut, and a difference between them can be mainly due to that. The bare film that its change counts from lies on another cut of the crystal, so that change includes rearranging the film from one cut to the other.", "r²SCAN+rVV10": 5.58, "one-shot HSE06": 6.15}, {"member": "3 × (H2O taken up) on each face", "r²SCAN+rVV10": 5.49, "one-shot HSE06": 6.05}, {"member": "2 × (HF taken up) on each face", "r²SCAN+rVV10": 8.54, "one-shot HSE06": 9.1}], "agreement": {"margin": 0.05, "one-shot HSE06 against r²SCAN+rVV10": {"on_each_member's_sign": {"agree": 3, "disagree": 0}, "on_each_pair's_order": {"agree": 3, "disagree": 0}, "mean_difference": 0.563, "mean_absolute_difference_as_percent_of_the_mean_size": 8.6, "mean_absolute_difference_in_changes_between_members_as_percent_of_their_mean_size": 0.3}}}, {"quantity": "the energy of the change from the bare film, against free H2O at 0 K, in eV for each (H2O taken up)", "methods_and_checks": ["Single points, in VASP unless another code is named, on r²SCAN+rVV10 structures that the learned potential PET-MAD searched, at 0 K with static nuclei. One-shot HSE06 is HSE06's energy and levels on r²SCAN+rVV10's orbitals, without self-consistency. r²SCAN+rVV10's adsorption energies of water, with no vibrations, against 10 heats measured on oxides' powders: 39% off on average (our mark is 25%), and 10 are too large in size; the changes between them are 59% off (mark 50%), and 26 of 33 go the right way. This missed our marks. r²SCAN+rVV10's adsorption energies of water and ammonia, with no vibrations, against 6 from thermal desorption off single faces of TiO2 and MgO: 24% off on average (our mark is 25%), and 5 are too large in size; the changes between them are 40% off (mark 50%), and 6 of 6 go the right way. This met our marks. r²SCAN+rVV10's surface energies with water, against 7 measured on powders: 62% off on average (our mark is 25%), and 0 are too large in size; the changes between them are 92% off (mark 50%), and 13 of 17 go the right way. This missed our marks. A search with twice the effort, from another seed, found a lower form, by over 0.02 J/m², in 3 of 34 films with an ending or moved ions that keep their phase. The largest gain was 0.09 J/m², or 8% of their mean surface energy. The records give the forms so found, but a film with no such start may have missed as much."], "members": [{"member": "2 × (H2O taken up) on each face", "note": "It lies on another cut of the crystal than the one that breaks the fewest bonds, on which it ended higher or left its phase. Its cut leaves part of a rumpled layer on each face, so each of its layers here joins parts of two. Like films may lie on either cut, and a difference between them can be mainly due to that. The bare film that its change counts from lies on another cut of the crystal, so that change includes rearranging the film from one cut to the other.", "r²SCAN+rVV10": -3.073, "r²SCAN": -2.966, "PBEsol": -2.803, "LDA": -3.076, "one-shot HSE06": -2.718}, {"member": "3 × (H2O taken up) on each face", "r²SCAN+rVV10": -2.587, "r²SCAN": -2.472, "PBEsol": -2.321, "LDA": -2.646, "one-shot HSE06": -2.233}], "agreement": {"margin": 0.03, "all methods": {"on_each_member's_sign": {"agree": 2, "disagree": 0}, "on_each_pair's_order": {"agree": 1, "disagree": 0}}, "r²SCAN against r²SCAN+rVV10": {"on_each_member's_sign": {"agree": 2, "disagree": 0}, "on_each_pair's_order": {"agree": 1, "disagree": 0}, "mean_difference": 0.111, "mean_absolute_difference_as_percent_of_the_mean_size": 3.9, "mean_absolute_difference_in_changes_between_members_as_percent_of_their_mean_size": 1.6}, "PBEsol against r²SCAN+rVV10": {"on_each_member's_sign": {"agree": 2, "disagree": 0}, "on_each_pair's_order": {"agree": 1, "disagree": 0}, "mean_difference": 0.268, "mean_absolute_difference_as_percent_of_the_mean_size": 9.5, "mean_absolute_difference_in_changes_between_members_as_percent_of_their_mean_size": 0.8}, "LDA against r²SCAN+rVV10": {"on_each_member's_sign": {"agree": 2, "disagree": 0}, "on_each_pair's_order": {"agree": 1, "disagree": 0}, "mean_difference": -0.031, "mean_absolute_difference_as_percent_of_the_mean_size": 1.1, "mean_absolute_difference_in_changes_between_members_as_percent_of_their_mean_size": 11.5}, "one-shot HSE06 against r²SCAN+rVV10": {"on_each_member's_sign": {"agree": 2, "disagree": 0}, "on_each_pair's_order": {"agree": 1, "disagree": 0}, "mean_difference": 0.355, "mean_absolute_difference_as_percent_of_the_mean_size": 12.5, "mean_absolute_difference_in_changes_between_members_as_percent_of_their_mean_size": 0.2}}}, {"quantity": "the mean surface stress, in N/m", "methods_and_checks": ["Single points, in VASP unless another code is named, on r²SCAN+rVV10 structures that the learned potential PET-MAD searched, at 0 K with static nuclei. One-shot HSE06 is HSE06's energy and levels on r²SCAN+rVV10's orbitals, without self-consistency. It hasn't been checked against measurements. A search with twice the effort, from another seed, found a lower form, by over 0.02 J/m², in 3 of 34 films with an ending or moved ions that keep their phase. The largest gain was 0.09 J/m², or 8% of their mean surface energy. The records give the forms so found, but a film with no such start may have missed as much."], "members": [{"member": "2 × (H2O taken up) on each face", "note": "It lies on another cut of the crystal than the one that breaks the fewest bonds, on which it ended higher or left its phase. Its cut leaves part of a rumpled layer on each face, so each of its layers here joins parts of two. Like films may lie on either cut, and a difference between them can be mainly due to that. The bare film that its change counts from lies on another cut of the crystal, so that change includes rearranging the film from one cut to the other.", "r²SCAN+rVV10": 2.86}, {"member": "3 × (H2O taken up) on each face", "r²SCAN+rVV10": 0.48}, {"member": "2 × (HF taken up) on each face", "r²SCAN+rVV10": 1.25}]}]}